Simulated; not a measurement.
{"formula": "Ti3WIr2", "space_group": "P4/mmm", "property": "electric field gradients and quadrupole couplings", "method": {"name": "r²SCAN", "program": "dft", "known_error": "These runs use's own PAW data, which differ from the ground state's."}, "notes": ["The gradients are for atoms at rest. Vzz is the tensor's principal value of largest size. A coupling is the size of eQVzz/h, for the isotope's tabulated quadrupole moment Q (Stone, IAEA, INDC(NDS)-0833, 2021). A site's number counts its element's sites in the structure's order.", "Spin–orbit coupling is left out, which can move the gradients at and beside W and Ir. In our tests it moved some heavy elements' by next to nothing, and Bi's in Bi₂Se₃ by over half.", "We haven't compared a gradient at W with measurement, so the known error doesn't cover it."], "caution": "Some of these results are doubtful; see the notes after them.", "values": {"sites": {"Ti1": {"Vzz_1e21_V_per_m2": 1.08, "asymmetry": 0.0, "isotope": "49Ti", "quadrupole_coupling_size_MHz": 6.46, "highest_NQR_line_MHz": 1.38}, "Ti2": {"Vzz_1e21_V_per_m2": 0.16, "asymmetry": 0.0, "isotope": "49Ti", "quadrupole_coupling_size_MHz": 0.952, "highest_NQR_line_MHz": 0.204}, "W": {"Vzz_1e21_V_per_m2": 27.7, "asymmetry": 0.0}, "Ir": {"Vzz_1e21_V_per_m2": -19.3, "asymmetry": 0.0, "Vzz_axis": "along c", "isotope": "191Ir", "quadrupole_coupling_size_MHz": 380, "highest_NQR_line_MHz": 190}}}, "structure": {"cell": {"a": 3.121, "c": 9.338}, "sites": [["Ti", "1a", 0, 0, 0], ["Ti", "2g", 0, 0, 0.3358], ["W", "1d", 0.5, 0.5, 0.5], ["Ir", "2h", 0.5, 0.5, 0.1608]], "relaxed_in": "r²SCAN", "starting_structure": "a calculated one from the Alexandria database"}, "ground_state": {"method": "r²SCAN", "program": "dft", "energy_above_hull_meV_per_atom": 57, "magnetic_order": "none"}, "notes_on_the_results": {"notes": ["By Löwdin's projections in the DFT code, Ir's d orbitals hold 8.01 electrons, and dxy + dx²−y² − (dxz + dyz)/2 − dz² is +0.02, with z along the axis of Vzz. These counts move charge from anions to cations, so they compare only between sites with like neighbours, and to about 0.03 electron. A positive imbalance makes Vzz more positive, but uneven p orbitals, which aren't counted, often outweigh it.", "The gradient at Ir is less sure than the known error says.", "At Ti1, Ti2 and W, a coarser mesh of k-points may change the gradient by up to a quarter, or by 0.04 × 10²¹ V/m² where it is small.", "The remaining notes are on the crystal's structure and ground state.", "The crystal lies 57 meV per atom above another structure of this formula, one built by analogy with a form of Ti₃MoIr₂, in space group Cmmm."]}, "run_times": {"this_property": ["r²SCAN single point with electric field gradients (6 atoms, 4,056 k-points): 54 s on 4 vCPUs (Intel Xeon).", "r²SCAN single point with electric field gradients on a coarser k-mesh as a check (6 atoms, 2,000 k-points): 26 s on 4 vCPUs (Intel Xeon).", "r²SCAN single point (6 atoms, 968 k-points): 17 s on 4 vCPUs (Intel Xeon).", "Together these used 6.5 vCPU-minutes."]}}